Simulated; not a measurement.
{"formula": "RbGaCr2O8", "space_group": "C2/m", "property": "electronic permittivity and Born charges", "method": {"name": "HSE06 perturbation theory, with the ions held, on the structure from r²SCAN", "program": "dft", "known_error": "In our tests of HSE06 on 19 crystals without moments, the electronic permittivity was typically 2% from the measured one, and at worst 35% too low."}, "notes": ["The indices and the reflectance, at normal incidence, hold well below the gap and above the vibrations, and the polarisability is by Clausius and Mossotti's relation. A single permittivity is a mean over directions, and the single index and the reflectance follow from the mean electronic permittivity. The principal indices are listed lowest first, and the birefringence is their spread.", "Tensors have x along a and y in the plane of a and b, and a Born tensor is that of the atom at its site's listed position, with a row for each direction of the field. An element's sites are numbered in the structure's order.", "The structure's stability wasn't tested in HSE06.", "The remaining notes are on the crystal's structure and ground state.", "In a chromate or an alkali metal's vanadate, the gap in r²SCAN can be too wide, as four were by 15 to 23% in our tests."], "values": {"electronic_permittivity": 3.1, "refractive_index": 1.76, "principal_refractive_indices": [1.7, 1.755, 1.823], "birefringence": 0.123, "reflectance_below_the_gap": 0.076, "electronic_polarisability_Å3_per_formula_unit": 18.4, "electronic_permittivity_tensor": [[3.08, 0, -0.01], [0, 3.32, 0], [-0.01, 0, 2.89]], "born_charges_e": [{"site": "Rb", "mean": 1.34, "tensor": [[1.09, 0, 0.15], [0, 1.31, 0], [-0.1, 0, 1.62]]}, {"site": "Ga", "mean": 4.34, "tensor": [[4.69, 0, -1.39], [0, 5.3, 0], [0.9, 0, 3.03]]}, {"site": "Cr", "mean": 3.4, "tensor": [[3.38, 0, 0.42], [0, 3.76, 0], [-0.26, 0, 3.07]]}, {"site": "O1", "mean": -1.58, "tensor": [[-2.67, 0, -1.29], [0, -0.71, 0], [-1.22, 0, -1.35]]}, {"site": "O2", "mean": -1.16, "tensor": [[-0.75, 0, 0.58], [0, -0.49, 0], [0.77, 0, -2.26]]}, {"site": "O3", "mean": -1.75, "tensor": [[-1.43, -1.21, 0.46], [-1.22, -2.93, 0.57], [0.16, 0.48, -0.89]]}]}, "structure": {"cell": {"a": 8.59, "b": 5.442, "c": 8.035, "beta": 95.94}, "sites": [["Rb", "2a", 0, 0, 0], ["Ga", "2c", 0, 0, 0.5], ["Cr", "4i", 0.3771, 0, 0.695], ["O", "4i", 0.2278, 0, 0.5518], ["O", "4i", 0.3231, 0, 0.8794], ["O", "8j", 0.0159, 0.2491, 0.327]], "relaxed_in": "r²SCAN", "starting_structure": "a calculated one from the Materials Cloud three-dimensional crystals database, as copied in the data set Massive Atomic Diversity"}, "ground_state": {"method": "r²SCAN", "program": "dft", "energy_above_hull_meV_per_atom": 0, "magnetic_order": "none"}, "run_times": {"this_property": ["HSE06 single point (12 atoms, 24 k-points): 16 s on 16 vCPUs (Intel Xeon).", "HSE06 DFPT permittivity and Born charges with their ground state (12 atoms, 24 k-points, further k-points of its own for the field's response): 45 s on 16 vCPUs (AMD EPYC).", "Together these used 16 vCPU-minutes."]}}